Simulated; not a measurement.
{"formula": "Nb3Sb(PO4)6", "space_group": "R3", "property": "infrared spectrum", "method": {"name": "r²SCAN, from the harmonic vibrations at Γ and the Born charges", "program": "dft", "known_error": "In our tests of r²SCAN on 200 measured infrared and Raman lines of 41 crystals, half of the frequencies were within 1.6% and nine in ten within 7%, soft ones worst, but no intensity was compared with a measurement."}, "notes": ["By symmetry, the optical modes are 33A + 33E, seen in both Raman and infrared spectra.", "Only a few kinds of bond are examined in naming a mode's motion, so it may also stretch others.", "The lines are at their harmonic, transverse frequencies. Stability away from Γ wasn't calculated. Intensities are areas, averaged over directions and for a mole of the formula as it's written. A relative one has the largest as 100. Brackets give the direction of the field that is absorbed. Only the main shares of the kinetic energy are given.", "The values leave out spin–orbit coupling.", "The remaining notes are on the crystal's structure and ground state.", "The gap in r²SCAN is typically 20 to 30% too narrow, by our tests."], "caution": "Some of these results are doubtful; see the notes after them.", "values": {"infrared_active_lines": 66, "strongest_line_cm-1": 918, "its_intensity_km_per_mol": 9969, "total_intensity_km_per_mol": 55756, "highest_polar_longitudinal_frequency_cm-1": 1235, "lines": [{"frequency_cm-1": 71, "symmetry": "E (⊥ c)", "relative_intensity": 0, "raman_active": true, "kinetic_energy": "O 87%", "motion": "turns PO₄ groups"}, {"frequency_cm-1": 79, "symmetry": "A (∥ c)", "relative_intensity": 0, "raman_active": true, "kinetic_energy": "O 83%"}, {"frequency_cm-1": 87, "symmetry": "E (⊥ c)", "relative_intensity": 1, "raman_active": true, "kinetic_energy": "O 75%"}, {"frequency_cm-1": 103, "symmetry": "A (∥ c)", "relative_intensity": 0, "raman_active": true, "kinetic_energy": "Sb 49%, O 30%"}, {"frequency_cm-1": 107, "symmetry": "E (⊥ c)", "relative_intensity": 0, "raman_active": true, "kinetic_energy": "O 47%, Sb 37%"}, {"frequency_cm-1": 127, "symmetry": "E (⊥ c)", "relative_intensity": 0, "raman_active": true, "kinetic_energy": "O 60%, P 16%"}, {"frequency_cm-1": 128, "symmetry": "A (∥ c)", "relative_intensity": 0, "raman_active": true, "kinetic_energy": "O 43%, Nb 37%, P 20%"}, {"frequency_cm-1": 143, "symmetry": "E (⊥ c)", "relative_intensity": 0, "raman_active": true, "kinetic_energy": "O 62%, Nb 21%, P 15%"}, {"frequency_cm-1": 145, "symmetry": "A (∥ c)", "relative_intensity": 0, "raman_active": true, "kinetic_energy": "O 79%"}, {"frequency_cm-1": 150, "symmetry": "E (⊥ c)", "relative_intensity": 2, "raman_active": true, "kinetic_energy": "O 66%"}, {"frequency_cm-1": 161, "symmetry": "A (∥ c)", "relative_intensity": 1, "raman_active": true, "kinetic_energy": "O 79%", "motion": "turns PO₄ groups"}, {"frequency_cm-1": 170, "symmetry": "A (∥ c)", "relative_intensity": 0, "raman_active": true, "kinetic_energy": "O 85%"}, {"frequency_cm-1": 181, "symmetry": "A (∥ c)", "relative_intensity": 2, "raman_active": true, "kinetic_energy": "O 55%, Nb 25%"}, {"frequency_cm-1": 181, "symmetry": "E (⊥ c)", "relative_intensity": 0, "raman_active": true, "kinetic_energy": "O 68%, Nb 20%"}, {"frequency_cm-1": 201, "symmetry": "A (∥ c)", "relative_intensity": 0, "raman_active": true, "kinetic_energy": "O 86%", "motion": "turns PO₄ groups"}, {"frequency_cm-1": 209, "symmetry": "E (⊥ c)", "relative_intensity": 8, "raman_active": true, "kinetic_energy": "O 71%"}, {"frequency_cm-1": 222, "symmetry": "E (⊥ c)", "relative_intensity": 10, "raman_active": true, "kinetic_energy": "O 66%, Nb 22%"}, {"frequency_cm-1": 227, "symmetry": "A (∥ c)", "relative_intensity": 5, "raman_active": true, "kinetic_energy": "O 80%"}, {"frequency_cm-1": 243, "symmetry": "A (∥ c)", "relative_intensity": 0, "raman_active": true, "kinetic_energy": "O 50%, Nb 48%"}, {"frequency_cm-1": 247, "symmetry": "E (⊥ c)", "relative_intensity": 21, "raman_active": true, "kinetic_energy": "O 66%, Nb 23%"}, {"frequency_cm-1": 267, "symmetry": "E (⊥ c)", "relative_intensity": 6, "raman_active": true, "kinetic_energy": "O 66%, Nb 21%", "motion": "shifts PO₄ groups"}, {"frequency_cm-1": 276, "symmetry": "A (∥ c)", "relative_intensity": 0, "raman_active": true, "kinetic_energy": "O 79%"}, {"frequency_cm-1": 280, "symmetry": "A (∥ c)", "relative_intensity": 24, "raman_active": true, "kinetic_energy": "O 60%, Nb 37%"}, {"frequency_cm-1": 290, "symmetry": "E (⊥ c)", "relative_intensity": 0, "raman_active": true, "kinetic_energy": "O 87%", "motion": "turns PO₄ groups"}, {"frequency_cm-1": 306, "symmetry": "E (⊥ c)", "relative_intensity": 6, "raman_active": true, "kinetic_energy": "O 83%"}, {"frequency_cm-1": 318, "symmetry": "A (∥ c)", "relative_intensity": 2, "raman_active": true, "kinetic_energy": "O 75%, Nb 18%"}, {"frequency_cm-1": 326, "symmetry": "E (⊥ c)", "relative_intensity": 40, "raman_active": true, "kinetic_energy": "O 73%, Nb 23%"}, {"frequency_cm-1": 336, "symmetry": "A (∥ c)", "relative_intensity": 13, "raman_active": true, "kinetic_energy": "O 80%"}, {"frequency_cm-1": 341, "symmetry": "E (⊥ c)", "relative_intensity": 5, "raman_active": true, "kinetic_energy": "O 74%, Nb 20%"}, {"frequency_cm-1": 360, "symmetry": "A (∥ c)", "relative_intensity": 0, "raman_active": true, "kinetic_energy": "O 86%"}, {"frequency_cm-1": 377, "symmetry": "E (⊥ c)", "relative_intensity": 6, "raman_active": true, "kinetic_energy": "O 94%", "motion": "bends PO₄ groups"}, {"frequency_cm-1": 396, "symmetry": "E (⊥ c)", "relative_intensity": 0, "raman_active": true, "kinetic_energy": "O 94%", "motion": "bends PO₄ groups"}, {"frequency_cm-1": 415, "symmetry": "E (⊥ c)", "relative_intensity": 2, "raman_active": true, "kinetic_energy": "O 93%", "motion": "bends PO₄ groups"}, {"frequency_cm-1": 416, "symmetry": "A (∥ c)", "relative_intensity": 0, "raman_active": true, "kinetic_energy": "O 96%", "motion": "bends PO₄ groups"}, {"frequency_cm-1": 423, "symmetry": "A (∥ c)", "relative_intensity": 0, "raman_active": true, "kinetic_energy": "O 97%", "motion": "bends PO₄ groups"}, {"frequency_cm-1": 427, "symmetry": "E (⊥ c)", "relative_intensity": 0, "raman_active": true, "kinetic_energy": "O 94%", "motion": "bends PO₄ groups"}, {"frequency_cm-1": 436, "symmetry": "A (∥ c)", "relative_intensity": 0, "raman_active": true, "kinetic_energy": "O 86%", "motion": "bends PO₄ groups"}, {"frequency_cm-1": 456, "symmetry": "A (∥ c)", "relative_intensity": 2, "raman_active": true, "kinetic_energy": "O 85%", "motion": "bends PO₄ groups"}, {"frequency_cm-1": 537, "symmetry": "E (⊥ c)", "relative_intensity": 4, "raman_active": true, "kinetic_energy": "O 61%, P 37%", "motion": "bends PO₄ groups"}, {"frequency_cm-1": 547, "symmetry": "A (∥ c)", "relative_intensity": 0, "raman_active": true, "kinetic_energy": "O 62%, P 33%", "motion": "bends PO₄ groups"}, {"frequency_cm-1": 554, "symmetry": "A (∥ c)", "relative_intensity": 0, "raman_active": true, "kinetic_energy": "O 66%, P 33%", "motion": "bends PO₄ groups"}, {"frequency_cm-1": 559, "symmetry": "E (⊥ c)", "relative_intensity": 2, "raman_active": true, "kinetic_energy": "O 58%, P 40%", "motion": "bends PO₄ groups"}, {"frequency_cm-1": 570, "symmetry": "E (⊥ c)", "relative_intensity": 3, "raman_active": true, "kinetic_energy": "O 64%, P 33%", "motion": "bends PO₄ groups"}, {"frequency_cm-1": 583, "symmetry": "A (∥ c)", "relative_intensity": 0, "raman_active": true, "kinetic_energy": "O 61%, P 38%", "motion": "bends PO₄ groups"}, {"frequency_cm-1": 592, "symmetry": "E (⊥ c)", "relative_intensity": 0, "raman_active": true, "kinetic_energy": "O 57%, P 33%", "motion": "bends PO₄ groups"}, {"frequency_cm-1": 602, "symmetry": "A (∥ c)", "relative_intensity": 0, "raman_active": true, "kinetic_energy": "O 56%, P 35%", "motion": "bends PO₄ groups"}, {"frequency_cm-1": 619, "symmetry": "A (∥ c)", "relative_intensity": 7, "raman_active": true, "kinetic_energy": "O 59%, P 41%", "motion": "bends PO₄ groups"}, {"frequency_cm-1": 621, "symmetry": "E (⊥ c)", "relative_intensity": 0, "raman_active": true, "kinetic_energy": "O 60%, P 35%", "motion": "bends PO₄ groups"}, {"frequency_cm-1": 647, "symmetry": "E (⊥ c)", "relative_intensity": 0, "raman_active": true, "kinetic_energy": "O 60%, P 31%", "motion": "bends PO₄ groups"}, {"frequency_cm-1": 658, "symmetry": "A (∥ c)", "relative_intensity": 0, "raman_active": true, "kinetic_energy": "O 62%, P 29%", "motion": "bends PO₄ groups"}, {"frequency_cm-1": 894, "symmetry": "E (⊥ c)", "relative_intensity": 88, "raman_active": true, "kinetic_energy": "O 64%, P 36%", "motion": "stretches P–O antisymmetrically"}, {"frequency_cm-1": 908, "symmetry": "A (∥ c)", "relative_intensity": 75, "raman_active": true, "kinetic_energy": "O 63%, P 37%", "motion": "stretches P–O antisymmetrically"}, {"frequency_cm-1": 918, "symmetry": "E (⊥ c)", "relative_intensity": 100, "raman_active": true, "kinetic_energy": "O 66%, P 33%", "motion": "stretches P–O antisymmetrically"}, {"frequency_cm-1": 933, "symmetry": "A (∥ c)", "relative_intensity": 0, "raman_active": true, "kinetic_energy": "O 62%, P 38%", "motion": "stretches P–O antisymmetrically"}, {"frequency_cm-1": 937, "symmetry": "E (⊥ c)", "relative_intensity": 15, "raman_active": true, "kinetic_energy": "O 67%, P 33%", "motion": "stretches P–O antisymmetrically"}, {"frequency_cm-1": 953, "symmetry": "E (⊥ c)", "relative_intensity": 0, "raman_active": true, "kinetic_energy": "O 69%, P 31%", "motion": "stretches P–O antisymmetrically"}, {"frequency_cm-1": 1023, "symmetry": "E (⊥ c)", "relative_intensity": 3, "raman_active": true, "kinetic_energy": "O 90%", "motion": "stretches P–O"}, {"frequency_cm-1": 1031, "symmetry": "A (∥ c)", "relative_intensity": 13, "raman_active": true, "kinetic_energy": "O 91%", "motion": "stretches P–O"}, {"frequency_cm-1": 1056, "symmetry": "E (⊥ c)", "relative_intensity": 7, "raman_active": true, "kinetic_energy": "O 94%", "motion": "stretches P–O"}, {"frequency_cm-1": 1080, "symmetry": "A (∥ c)", "relative_intensity": 4, "raman_active": true, "kinetic_energy": "O 94%", "motion": "stretches P–O"}, {"frequency_cm-1": 1095, "symmetry": "E (⊥ c)", "relative_intensity": 25, "raman_active": true, "kinetic_energy": "O 64%, P 36%", "motion": "stretches P–O antisymmetrically"}, {"frequency_cm-1": 1109, "symmetry": "A (∥ c)", "relative_intensity": 17, "raman_active": true, "kinetic_energy": "O 66%, P 33%", "motion": "stretches P–O antisymmetrically"}, {"frequency_cm-1": 1150, "symmetry": "E (⊥ c)", "relative_intensity": 25, "raman_active": true, "kinetic_energy": "O 61%, P 39%", "motion": "stretches P–O antisymmetrically"}, {"frequency_cm-1": 1181, "symmetry": "A (∥ c)", "relative_intensity": 2, "raman_active": true, "kinetic_energy": "O 70%, P 30%", "motion": "stretches P–O antisymmetrically"}, {"frequency_cm-1": 1193, "symmetry": "A (∥ c)", "relative_intensity": 5, "raman_active": true, "kinetic_energy": "O 73%, P 27%", "motion": "stretches P–O antisymmetrically"}, {"frequency_cm-1": 1234, "symmetry": "A (∥ c)", "relative_intensity": 0, "raman_active": true, "kinetic_energy": "O 62%, P 38%", "motion": "stretches P–O antisymmetrically"}]}, "structure": {"cell": {"a": 8.743, "c": 22.339}, "sites": [["Nb", "3a", 0, 0, 0], ["Nb", "3a", 0, 0, 0.2188], ["Nb", "3a", 0, 0, 0.4984], ["Sb", "3a", 0, 0, 0.7199], ["P", "9b", 0.0005, 0.2842, 0.608], ["P", "9b", 0.024, 0.7451, 0.1081], ["O", "9b", 0.0195, 0.1949, 0.5511], ["O", "9b", 0.0456, 0.851, 0.1655], ["O", "9b", 0.0772, 0.8702, 0.0534], ["O", "9b", 0.0866, 0.8262, 0.7698], ["O", "9b", 0.149, 0.4656, 0.9306], ["O", "9b", 0.1746, 0.4441, 0.3268], ["O", "9b", 0.1642, 0.6868, 0.1142], ["O", "9b", 0.1824, 0.4525, 0.6195]], "relaxed_in": "r²SCAN", "starting_structure": "a calculated one from the Alexandria database"}, "ground_state": {"method": "r²SCAN", "program": "dft", "energy_above_hull_meV_per_atom": 0, "magnetic_order": "none"}, "notes_on_the_results": {"notes": ["The second strongest line, at 894 cm⁻¹, is 88% as strong as the strongest, so a small error could make them change places.", "The Born charges, as means over directions and each element's atoms, are 7.03 for Nb, 5.20 for Sb, 4.81 for P and −2.30 for O. A line's dipole needn't follow from the mean Born charges, since their principal values run from 3.48 to 6.03 for P and from −5.37 to −0.91 for O."]}, "run_times": {"this_property": ["r²SCAN DFPT Γ-point phonons, permittivity and Born charges with their ground state (34 atoms, 3×3×3 k-mesh, further k-points of its own for the field's response): 97 s on 16 vCPUs (AMD EPYC)."]}}